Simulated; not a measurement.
{"formula": "Sr2NbWO6", "space_group": "Fm-3m", "property": "magnetic ordering temperature, exchange couplings and magnons", "method": {"name": "r²SCAN linear response, with a classical Monte Carlo", "program": "The DFT code and UppASD 6.0.2", "known_error": "On insulators it came within a fifth of the measured ordering temperature for 10 of 16 in our first test, but within a quarter for only 3 of 11 in a second, where it gave 0.5 to 5 times the measured one."}, "notes": ["The spins are turned slightly, with all the electrons free to relax, and the energy is mapped on E = −Σ J e·e over pairs of unit vectors, so a positive J favours parallel spins.", "The response is on a k-mesh of 432 points, with 212 empty bands and a smearing of 0.1 eV.", "The response leaves out the U with which the crystal was relaxed.", "The Curie–Weiss temperature is much rougher than an ordering temperature, and can have the wrong sign where couplings compete.", "The values leave out spin–orbit coupling.", "The remaining notes are on the crystal's structure and ground state.", "The gap in r²SCAN+U may be too narrow, but a U on Mo or W can also open a gap in a crystal that is really a metal.", "The magnetic orders were compared without spin–orbit coupling, which is strong on W, and can change which is lowest.", "r²SCAN+U can choose the wrong magnetic order, or give one to a crystal that really has none."], "caution": "Some of these results are doubtful; see the notes after them.", "values": {"neel_temperature_K": null}, "structure": {"cell": {"a": 8.089}, "sites": [["Sr", "8c", 0.25, 0.25, 0.25], ["Nb", "4a", 0, 0, 0], ["W", "4b", 0.5, 0.5, 0.5], ["O", "24e", 0.2448, 0, 0]], "relaxed_in": "r²SCAN+U (U = 3 eV on W)", "starting_structure": "a calculated one from the Materials Project"}, "ground_state": {"method": "r²SCAN+U", "program": "dft", "energy_above_hull_meV_per_atom": 69, "magnetic_order": "antiferromagnetic"}, "notes_on_the_results": {"notes": ["Since this calculation closes the gap, none of the figures below is given as a value.", "In this calculation it is a metal, although the ground state has a gap, so what follows are a metal's couplings and may be far from the insulator's. Its spins are W 2.06 μB, with what they induce around them.", "The chief couplings in meV, each with the first atom's number of such neighbours and how their spins lie: W–W −64.3 (4 at 5.72 Å, parallel), −12.4 (8 at 5.72 Å, opposed), +44.5 (4 at 8.09 Å, parallel), +6.4 (2 at 8.09 Å, parallel), +12.6 (4 at 11.44 Å, parallel), −0.5 (8 at 11.44 Å, parallel). They are chosen by strength, number and nearness, and the strongest left out is W–W −19.9 (8 at 12.79 Å, parallel), −0.5 (16 at 12.79 Å, opposed).", "All of one atom's couplings add up to: W +34.3 meV. In such a sum each counts as positive where it favours this order. The model fades them out between 7 and 14 Å, and each sum is of the faded ones, though the chief couplings are given whole. Pairs that the crystal's symmetry relates have different couplings in this order, which no Heisenberg model on a rigid lattice would give. The couplings are therefore averaged, and then add up to: W +318 meV. In the model, parallel spins lie 249 meV per spin above this order, with the structure held.", "In the model this order is stable against every small turn, so no spiral, canting or other order lies lower. That is for the averaged couplings. With those that were calculated, a small turn lowers this order's energy markedly, so a canted state or another order may lie lower.", "In a classical Monte Carlo (UppASD) it orders at 886 K, against 1230 K in mean field. The Curie–Weiss temperature is −695 K.", "Magnons, by UppASD's linear spin-wave theory without anisotropy: their band is 470 meV wide, and long waves travel at 220 km/s in the fastest direction and 160 in the slowest. The higher magnons would be broadened by the electrons' spin flips.", "Since the couplings that were calculated leave this order far from stable, neither its ordering temperatures nor its magnons count as values.", "The remaining notes are on the crystal's structure and ground state.", "The lowest calculated mixture of competing phases rests on the fitted energy of W, with which that metal's compounds are usually off by 0.1 eV for each of its atoms, and seldom by over 0.3. Alloys and other metal-rich compounds of W are left out in r²SCAN+U, and one of them might lower the mixture."]}, "run_times": {"this_property": ["r²SCAN single point (20 atoms, 64 k-points, spin-polarised, light settings): 17 s on 4 vCPUs (AMD EPYC).", "r²SCAN single point with exchange couplings (20 atoms, 432 k-points, spin-polarised): 21 min on 16 vCPUs (AMD EPYC).", "UppASD, classical Heisenberg Monte Carlo temperature scan with the model's ground state and spin waves (2 spins and 78 couplings per cell, supercells of some thousands of spins): 29 s on 16 vCPUs (AMD EPYC).", "Together these used 5.7 vCPU-hours."]}}